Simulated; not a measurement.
{"series": "A free film of anatase (I4₁/amd) TiO2 with (101) faces, 4 layers of cations thick, in a 2×1 cell, at its crystal's own lattice, with n × (O replaced by 2 F) on each face of the cell", "what_changes": "the number n", "about": "These values are gathered from the members' own records, and the series may have further members that aren't given here. A pair of members is compared in the methods that have both. The methods disagree on it if two put it in opposite orders, each by more than any stated margin, and it's otherwise too close to tell if one is within that margin. Signs are counted likewise. A percentage is null where the mean size is within the margin. Agreement between methods doesn't show that they're right.", "quantities": [{"quantity": "the mean surface energy of its two faces, against free HF and H2O at 0 K, in J/m²", "methods_and_checks": ["Single points, in VASP unless another code is named, on r²SCAN+rVV10 structures that the learned potential PET-MAD searched, at 0 K with static nuclei. One-shot HSE06 is HSE06's energy and levels on r²SCAN+rVV10's orbitals, without self-consistency. It hasn't been checked against measurements. A search with twice the effort, from another seed, found a lower form, by over 0.02 J/m², in 3 of 34 films with an ending or moved ions that keep their phase. The largest gain was 0.09 J/m², or 8% of their mean surface energy. The records give the forms so found, but a film with no such start may have missed as much."], "members": [{"member": "n = 1", "r²SCAN+rVV10": 0.202, "r²SCAN": 0.048, "PBEsol": 0.044, "LDA": 0.147, "one-shot HSE06": 0.027}, {"member": "n = 2", "r²SCAN+rVV10": -0.466, "r²SCAN": -0.594, "PBEsol": -0.521, "LDA": -0.505, "one-shot HSE06": -0.536}], "agreement": {"margin": 0.02, "all methods": {"on_each_member's_sign": {"agree": 2, "disagree": 0}, "on_each_pair's_order": {"agree": 1, "disagree": 0}}, "r²SCAN against r²SCAN+rVV10": {"on_each_member's_sign": {"agree": 2, "disagree": 0}, "on_each_pair's_order": {"agree": 1, "disagree": 0}, "mean_difference": -0.141, "mean_absolute_difference_as_percent_of_the_mean_size": 42.2, "mean_absolute_difference_in_changes_between_members_as_percent_of_their_mean_size": 3.9}, "PBEsol against r²SCAN+rVV10": {"on_each_member's_sign": {"agree": 2, "disagree": 0}, "on_each_pair's_order": {"agree": 1, "disagree": 0}, "mean_difference": -0.107, "mean_absolute_difference_as_percent_of_the_mean_size": 31.9, "mean_absolute_difference_in_changes_between_members_as_percent_of_their_mean_size": 15.4}, "LDA against r²SCAN+rVV10": {"on_each_member's_sign": {"agree": 2, "disagree": 0}, "on_each_pair's_order": {"agree": 1, "disagree": 0}, "mean_difference": -0.047, "mean_absolute_difference_as_percent_of_the_mean_size": 14.1, "mean_absolute_difference_in_changes_between_members_as_percent_of_their_mean_size": 2.4}, "one-shot HSE06 against r²SCAN+rVV10": {"on_each_member's_sign": {"agree": 2, "disagree": 0}, "on_each_pair's_order": {"agree": 1, "disagree": 0}, "mean_difference": -0.123, "mean_absolute_difference_as_percent_of_the_mean_size": 36.7, "mean_absolute_difference_in_changes_between_members_as_percent_of_their_mean_size": 15.7}}}, {"quantity": "the film's energy over the compound's usual crystal, against free HF and H2O at 0 K, in meV per cation", "methods_and_checks": ["Single points, in VASP unless another code is named, on r²SCAN+rVV10 structures that the learned potential PET-MAD searched, at 0 K with static nuclei. One-shot HSE06 is HSE06's energy and levels on r²SCAN+rVV10's orbitals, without self-consistency. It hasn't been checked against measurements. A search with twice the effort, from another seed, found a lower form, by over 0.02 J/m², in 3 of 34 films with an ending or moved ions that keep their phase. The largest gain was 0.09 J/m², or 8% of their mean surface energy. The records give the forms so found, but a film with no such start may have missed as much."], "members": [{"member": "n = 1", "r²SCAN+rVV10": 56.6, "r²SCAN": -28.1, "PBEsol": -50.0, "LDA": 8.6, "one-shot HSE06": -82.5}, {"member": "n = 2", "r²SCAN+rVV10": -145.1, "r²SCAN": -221.9, "PBEsol": -220.8, "LDA": -188.2, "one-shot HSE06": -252.4}], "agreement": {"margin": 3.0, "all methods": {"on_each_member's_sign": {"agree": 1, "disagree": 1}, "on_each_pair's_order": {"agree": 1, "disagree": 0}}, "r²SCAN against r²SCAN+rVV10": {"on_each_member's_sign": {"agree": 1, "disagree": 1}, "on_each_pair's_order": {"agree": 1, "disagree": 0}, "mean_difference": -80.8, "mean_absolute_difference_as_percent_of_the_mean_size": 80.1, "mean_absolute_difference_in_changes_between_members_as_percent_of_their_mean_size": 3.9}, "PBEsol against r²SCAN+rVV10": {"on_each_member's_sign": {"agree": 1, "disagree": 1}, "on_each_pair's_order": {"agree": 1, "disagree": 0}, "mean_difference": -91.2, "mean_absolute_difference_as_percent_of_the_mean_size": 90.4, "mean_absolute_difference_in_changes_between_members_as_percent_of_their_mean_size": 15.3}, "LDA against r²SCAN+rVV10": {"on_each_member's_sign": {"agree": 2, "disagree": 0}, "on_each_pair's_order": {"agree": 1, "disagree": 0}, "mean_difference": -45.5, "mean_absolute_difference_as_percent_of_the_mean_size": 45.2, "mean_absolute_difference_in_changes_between_members_as_percent_of_their_mean_size": 2.4}, "one-shot HSE06 against r²SCAN+rVV10": {"on_each_member's_sign": {"agree": 1, "disagree": 1}, "on_each_pair's_order": {"agree": 1, "disagree": 0}, "mean_difference": -123.0, "mean_absolute_difference_as_percent_of_the_mean_size": 122.2, "mean_absolute_difference_in_changes_between_members_as_percent_of_their_mean_size": 15.8}}}, {"quantity": "the film's gap, in eV", "methods_and_checks": ["Single points, in VASP unless another code is named, on r²SCAN+rVV10 structures that the learned potential PET-MAD searched, at 0 K with static nuclei. One-shot HSE06 is HSE06's energy and levels on r²SCAN+rVV10's orbitals, without self-consistency. The crystals' ionisation energies in HSE06, one-shot or self-consistent, against 9 from photoemission on oxides and GaN: 7% off on average (our mark is 10%), and 3 are too large in size; the changes between them are 71% off (mark 50%), and 24 of 27 go the right way. This missed our marks. A search with twice the effort, from another seed, found a lower form, by over 0.02 J/m², in 3 of 34 films with an ending or moved ions that keep their phase. The largest gain was 0.09 J/m², or 8% of their mean surface energy. The records give the forms so found, but a film with no such start may have missed as much. One-shot gaps are wider than self-consistent ones by 10% in TiO2, 32% in CeO2, and within 5% of them in our other compounds that had both."], "members": [{"member": "n = 1", "r²SCAN+rVV10": 2.79, "one-shot HSE06": 4.3}, {"member": "n = 2", "r²SCAN+rVV10": 2.85, "one-shot HSE06": 4.37}], "agreement": {"margin": 0.05, "one-shot HSE06 against r²SCAN+rVV10": {"on_each_member's_sign": {"agree": 2, "disagree": 0}, "on_each_pair's_order": {"agree": 1, "disagree": 0}, "mean_difference": 1.51, "mean_absolute_difference_as_percent_of_the_mean_size": 53.7, "mean_absolute_difference_in_changes_between_members_as_percent_of_their_mean_size": 16.7}}}, {"quantity": "the crystal's ionisation energy through the film's faces, as their mean, in eV", "methods_and_checks": ["Single points, in VASP unless another code is named, on r²SCAN+rVV10 structures that the learned potential PET-MAD searched, at 0 K with static nuclei. One-shot HSE06 is HSE06's energy and levels on r²SCAN+rVV10's orbitals, without self-consistency. The crystals' ionisation energies in HSE06, one-shot or self-consistent, against 9 from photoemission on oxides and GaN: 7% off on average (our mark is 10%), and 3 are too large in size; the changes between them are 71% off (mark 50%), and 24 of 27 go the right way. This missed our marks. A search with twice the effort, from another seed, found a lower form, by over 0.02 J/m², in 3 of 34 films with an ending or moved ions that keep their phase. The largest gain was 0.09 J/m², or 8% of their mean surface energy. The records give the forms so found, but a film with no such start may have missed as much. One-shot gaps are wider than self-consistent ones by 10% in TiO2, 32% in CeO2, and within 5% of them in our other compounds that had both."], "members": [{"member": "n = 1", "r²SCAN+rVV10": 8.78, "one-shot HSE06": 9.48}, {"member": "n = 2", "r²SCAN+rVV10": 9.54, "one-shot HSE06": 10.24}], "agreement": {"margin": 0.05, "one-shot HSE06 against r²SCAN+rVV10": {"on_each_member's_sign": {"agree": 2, "disagree": 0}, "on_each_pair's_order": {"agree": 1, "disagree": 0}, "mean_difference": 0.7, "mean_absolute_difference_as_percent_of_the_mean_size": 7.6, "mean_absolute_difference_in_changes_between_members_as_percent_of_their_mean_size": 0.0}}}, {"quantity": "the energy of the change from the bare film, against free HF and H2O at 0 K, in eV for each (O replaced by 2 F)", "methods_and_checks": ["Single points, in VASP unless another code is named, on r²SCAN+rVV10 structures that the learned potential PET-MAD searched, at 0 K with static nuclei. One-shot HSE06 is HSE06's energy and levels on r²SCAN+rVV10's orbitals, without self-consistency. It hasn't been checked against measurements. A search with twice the effort, from another seed, found a lower form, by over 0.02 J/m², in 3 of 34 films with an ending or moved ions that keep their phase. The largest gain was 0.09 J/m², or 8% of their mean surface energy. The records give the forms so found, but a film with no such start may have missed as much."], "members": [{"member": "n = 1", "r²SCAN+rVV10": -1.551, "r²SCAN": -1.494, "PBEsol": -1.304, "LDA": -1.533, "one-shot HSE06": -1.326}, {"member": "n = 2", "r²SCAN+rVV10": -1.582, "r²SCAN": -1.522, "PBEsol": -1.335, "LDA": -1.554, "one-shot HSE06": -1.343}], "agreement": {"margin": 0.03, "all methods": {"on_each_member's_sign": {"agree": 2, "disagree": 0}, "on_each_pair's_order": {"agree": 0, "disagree": 0, "too_close_to_tell": 1}}, "r²SCAN against r²SCAN+rVV10": {"on_each_member's_sign": {"agree": 2, "disagree": 0}, "on_each_pair's_order": {"agree": 0, "disagree": 0, "too_close_to_tell": 1}, "mean_difference": 0.0585, "mean_absolute_difference_as_percent_of_the_mean_size": 3.7, "mean_absolute_difference_in_changes_between_members_as_percent_of_their_mean_size": 9.7}, "PBEsol against r²SCAN+rVV10": {"on_each_member's_sign": {"agree": 2, "disagree": 0}, "on_each_pair's_order": {"agree": 1, "disagree": 0}, "mean_difference": 0.247, "mean_absolute_difference_as_percent_of_the_mean_size": 15.8, "mean_absolute_difference_in_changes_between_members_as_percent_of_their_mean_size": 0.0}, "LDA against r²SCAN+rVV10": {"on_each_member's_sign": {"agree": 2, "disagree": 0}, "on_each_pair's_order": {"agree": 0, "disagree": 0, "too_close_to_tell": 1}, "mean_difference": 0.023, "mean_absolute_difference_as_percent_of_the_mean_size": 1.5, "mean_absolute_difference_in_changes_between_members_as_percent_of_their_mean_size": 32.3}, "one-shot HSE06 against r²SCAN+rVV10": {"on_each_member's_sign": {"agree": 2, "disagree": 0}, "on_each_pair's_order": {"agree": 0, "disagree": 0, "too_close_to_tell": 1}, "mean_difference": 0.232, "mean_absolute_difference_as_percent_of_the_mean_size": 14.8, "mean_absolute_difference_in_changes_between_members_as_percent_of_their_mean_size": 45.2}}}, {"quantity": "the mean surface stress, in N/m", "methods_and_checks": ["Single points, in VASP unless another code is named, on r²SCAN+rVV10 structures that the learned potential PET-MAD searched, at 0 K with static nuclei. One-shot HSE06 is HSE06's energy and levels on r²SCAN+rVV10's orbitals, without self-consistency. It hasn't been checked against measurements. A search with twice the effort, from another seed, found a lower form, by over 0.02 J/m², in 3 of 34 films with an ending or moved ions that keep their phase. The largest gain was 0.09 J/m², or 8% of their mean surface energy. The records give the forms so found, but a film with no such start may have missed as much."], "members": [{"member": "n = 1", "r²SCAN+rVV10": 0.85}, {"member": "n = 2", "r²SCAN+rVV10": 0.85}]}]}